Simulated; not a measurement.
{"formula": "La3CrTi3O12", "space_group": "P1", "property": "refractive index and optical absorption", "method": {"name": "r²SCAN+U by independent particles, moved to HSE06's gap, without excitons, local fields, phonons or spin–orbit coupling", "program": "dft", "known_error": "We have no test on magnets, and in our tests on 54 other crystals with direct gaps over 1.2 eV, it missed the refractive index measured below the gap by 3% on average."}, "notes": ["In a magnet one shift for all transitions is crude, and those within an ion's own shell, which colour many such crystals, are missing. r²SCAN+U misplaces the f levels of La, so the transitions from or to them are unreliable.", "The onsets share the error of HSE06's gap. In our tests on 44 magnetic insulators of 3d metals, HSE06 missed the measured gap, mostly an edge of absorption, by 0.7 eV on average, and was usually too wide.", "The remaining notes are on the crystal's structure and ground state.", "In our tests on oxides, the gap in r²SCAN with a U missed measured ones by 0.5 eV on average, and was about as often too wide as too narrow.", "r²SCAN+U can choose the wrong magnetic order, or give one to a crystal that really has none."], "structure": {"cell": {"a": 5.502, "b": 5.474, "c": 7.769, "alpha": 90, "beta": 89.83, "gamma": 89.94}, "sites": [["La", "1a", 0, 0, 0], ["La", "1a", 0.0052, 0.9976, 0.5116], ["La", "1a", 0.4977, 0.4998, 0.9899], ["Cr", "1a", 0.9957, 0.4991, 0.7484], ["Ti", "1a", 0.4949, 0.9996, 0.7419], ["Ti", "1a", 0.4971, 0.9995, 0.2584], ["Ti", "1a", 0.9939, 0.4992, 0.2667], ["O", "1a", 0.0569, 0.4964, 0.0001], ["O", "1a", 0.2234, 0.2322, 0.2702], ["O", "1a", 0.2366, 0.2357, 0.7311], ["O", "1a", 0.2265, 0.7627, 0.2674], ["O", "1a", 0.2374, 0.7619, 0.7335], ["O", "1a", 0.4422, 1.0016, 0.0007], ["O", "1a", 0.5563, 0.9977, 0.4979], ["O", "1a", 0.739, 0.2475, 0.2095], ["O", "1a", 0.7485, 0.2419, 0.7867], ["O", "1a", 0.7409, 0.7526, 0.2082], ["O", "1a", 0.7489, 0.7568, 0.7884], ["O", "1a", 0.9465, 0.5023, 0.4976]], "relaxed_in": "r²SCAN+U (U = 1 eV on Cr and 1.4 eV on Ti)", "starting_structure": "a calculated one from the Materials Project"}, "values": {"refractive_index_at_long_wavelengths": 2.24, "electronic_permittivity": 5.04, "refractive_index_at_589_nm": 2.32, "refractive_index_at_589_nm_by_polarisation": {"nearly perpendicular to the ac plane": 2.31, "at 15° from c": 2.33, "at 16° from a": 2.33}, "birefringence_at_long_wavelengths": 0.026, "birefringence_at_589_nm": 0.027, "abbe_number": 21, "onset_of_direct_absorption_at_1_per_μm_eV": 3.65, "onset_above_band_gap_eV": 0.44, "onset_of_direct_absorption_at_10_per_μm_eV": 3.78, "direct_absorption_at_589_nm_per_μm": 0, "efficiency_of_an_ideal_solar_cell_0.5_μm_thick_by_direct_absorption_percent": 0.8}, "ground_state": {"method": "r²SCAN+U", "program": "dft", "energy_above_hull_meV_per_atom": 38, "magnetic_order": "antiferromagnetic"}, "notes_on_the_results": {"notes": ["Every transition is moved up by 1.14 eV, which makes the least direct gap 3.32 eV, as in HSE06. The band gap in HSE06 is 3.21 eV, and without phonons nothing is absorbed between the two.", "The transition across r²SCAN+U's least direct gap is weak: its Kane energy 2|p|²/m is 0.01 eV, as a mean over polarisations. The first transition at that point whose mean Kane energy is 1 eV or more lies 1.64 eV higher.", "Direct absorption that is under 1 per μm, but can still matter in a thick piece, begins at the least direct gap of 3.32 eV.", "The polarisations' onsets lie close together: their spread, from where one reaches 1 per μm to where all do, is 0.01 eV.", "Up to 10 eV, the mean ε₂, smoothed by 0.1 eV, has peaks of 1.6 at 3.9 eV and 7.1 at 6.1 eV.", "The remaining notes are on the crystal's structure and ground state.", "The crystal's structure is within 0.1 Å of space group Pm."]}, "run_times": {"this_property": ["HSE06 single point with band energies (38 atoms, 3×3×3 k-mesh, bands at 7 k-points, spin-polarised): 2.6 min on 32 vCPUs (AMD EPYC).", "r²SCAN+U single point with independent-particle optics (38 atoms, 96 k-points, 372 bands, k·p interpolation between the k-points, spin-polarised): 8.7 min on 16 vCPUs (AMD EPYC).", "r²SCAN+U single point with independent-particle optics (38 atoms, 96 k-points, 1 k-point for the optics, 164 empty bands, spin-polarised): 6.2 min on 16 vCPUs (AMD EPYC).", "Together these used 5.4 vCPU-hours."]}}